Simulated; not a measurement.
{"formula": "Y4CSe", "space_group": "P2/m", "property": "plasma frequency and Fermi velocity", "method": {"name": "r²SCAN", "program": "The DFT code and BoltzTraP2 26.3.1", "known_error": "In our tests on 28 metals, its plasma frequencies missed the measured ones by 13% in the median and were mostly too high, most of all in the magnets Fe and FeSn, at 1.7 and 2.6 times the measured."}, "notes": ["BoltzTraP2 interpolated the bands from 495 irreducible k-points. The sums over the Fermi surface are at 300 K, without spin–orbit coupling. The plasma frequency is Drude's, unscreened. All electrons are taken to have one mean free path λ, which isn't calculated. Correlations that make electrons heavier are left out.", "These are the figures of the magnetic order that is given, and can change much with that order."], "caution": "The crystal's structure or ground state is in some doubt; see the notes after the results.", "values": {"plasma_frequency_eV": 1.48, "rms_fermi_velocity_1e5_m_per_s": 2.09, "resistivity_times_mean_free_path_1e-16_ohm_m2": 50.4, "lowest_plasma_frequency_eV": 1.15, "highest_plasma_frequency_eV": 1.69, "resistivity_times_mean_free_path_along_best_axis_1e-16_ohm_m2": 39.4, "resistivity_times_mean_free_path_along_worst_axis_1e-16_ohm_m2": 77.4}, "structure": {"cell": {"a": 6.424, "b": 3.771, "c": 6.757, "beta": 106.87}, "sites": [["Y", "2m", 0.2446, 0, 0.7801], ["Y", "2n", 0.2314, 0.5, 0.2], ["C", "1a", 0, 0, 0], ["Se", "1f", 0, 0.5, 0.5]], "relaxed_in": "r²SCAN", "starting_structure": "a calculated one from the Alexandria database"}, "ground_state": {"method": "r²SCAN", "program": "dft", "energy_above_hull_meV_per_atom": 87, "magnetic_order": "antiferromagnetic"}, "notes_on_the_results": {"notes": ["The plasma frequency is 1.69 eV along b, 1.55 at 3° from [10−1] and 1.15 at 6° from [101], with a root mean square of 1.48. On their own k-mesh, these sums have 0.50 states per eV and atom at the Fermi level.", "The resistivity times λ is 39.4 × 10⁻¹⁶ Ω m² along b, 47.0 at 5° from [10−1] and 77.4 at 8° from [101], with a harmonic mean of 50.4.", "The remaining notes are on the crystal's structure and ground state.", "Only some starts reach its moments, and DFT often gives such a metal moments that the real one lacks, so this one's may not be real."]}, "run_times": {"this_property": ["r²SCAN single point with band energies, 5 runs (12 atoms, 280 k-points, spin-polarised): from 18 s (bands at 180 k-points) to 84 s (bands at 320 k-points) on 16 vCPUs, summing to 4.3 min.", "BoltzTraP2, band interpolation and Boltzmann transport, 3 runs (12 atoms, 12 bands): from 3 s (74 irreducible k-points) to 5 s (495 irreducible k-points) on 4 vCPUs (AMD EPYC), summing to 12 s.", "Together these used 70 vCPU-minutes."]}}